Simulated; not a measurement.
{"reaction": "[MoO₃F₂(H₂O)]²⁻ + HF ⇌ [MoO₂F₃(OH)]²⁻ + H₂O", "what": "Exchange of hydroxide, oxide or water for HF, to give Mo(VI) with 3 × fluoride, at a net charge of −2", "ligand": {"name": "fluoride", "as_a_neutral_molecule": "HF", "SMILES_without_its_movable_protons,_and_with_its_donors_numbered": "[F-:1]"}, "about": "An equilibrium in water at 25 °C and infinite dilution, of the sort that decides what wet etches, cleans and polishes dissolve and keep in solution. A complex here has one central atom, and is given in its lowest form found, with whatever number of bound waters that has. Ions and ligands are crossed to fill series, so many of these species would really precipitate, polymerise or react further, or form too slowly to be seen, and none of that is considered.", "series": ["Exchange of hydroxide, oxide or water for HF, to give M(VI) with 3 × fluoride, at a net charge of −2", "Exchange of hydroxide, oxide or water for L, with a charge of 0, to give Mo(VI) with 3 × L, at a net charge of −2", "Exchange of hydroxide, oxide or water for HF, to give Mo(VI) with n × fluoride, at a net charge of −2", "Exchange of hydroxide, oxide or water for HF, to give Mo(VI) with 3 × fluoride, at a net charge of q"], "method": {"solvent": "There are two models of the water, both inside a continuum. The fuller one gives each solute 12 explicit outer waters, beyond any that are bound to its centre. The other has no outer waters. The continuum has no hydrogen bonds, and hydrates small or highly charged ions too weakly, so without outer waters a reaction that neutralises charge is often too favourable by many powers of ten.", "structures": "The learned potential OrbMol-v2, with a cheap continuum and corrections from DFT, searched the number of bound waters, the donors, the protons' places, the shape and the conformation. The lowest forms were then relaxed in B3LYP-D4 by PySCF, in C-PCM water with SMD's radii, with def2-SVP on H to F, def2-TZVP on heavier atoms (less the main groups' f functions), and diffuse functions on N, chalcogens and halogens. They were ranked by their free energy in ωB97M-V, the main method, less 8 kJ/mol for each bound water, which is our estimate of its gain from outer waters. The lowest was given outer waters, as were any close second and any likely form with one or two more bound waters, which may last only among outer ones. The lowest of those was then taken, by that method and the potential's vibrations, or by DFT's own where those were in doubt. It's used in every method. The model with no outer waters uses the form from which that cluster was begun, which needn't be its own lowest. Except under its clusters, a species is described below as it is with no outer waters.", "outer_waters": "The learned potential searched about 250 arrangements of the outer waters on that form, and B3LYP-D4 relaxed the whole of the likeliest cluster in which the solute keeps its protons and ligands. Its vibrations are from one-sided differences of DFT's forces, less the potential's estimate of their anharmonic error. A solute X has the chemical potential of X(H₂O)₁₂, less that of (H₂O)₁₂ at a twelfth of the liquid's concentration. One minimum so stands for the liquid's many arrangements. Bound waters may come off as it relaxes, which leaves more than 12 outer ones, and those further ones are subtracted at water's own chemical potential. The solute's conformation isn't searched again among the waters, so it may keep an inner hydrogen bond that they would really open. A free ligand, or an ion with only water's ligands, usually has the mean of two or three independent searches. Any CCSD(T) value with outer waters is ωB97M-V's, plus what CCSD(T) changes in the reaction without them, in which each proton is for this counted as H₃O⁺ less H₂O. There is none if a species has another form among the waters.", "free_energies": "All methods share the terms for nuclear motion: a rigid rotor with B3LYP-D4's unscaled harmonic vibrations, from differences of its forces, with Grimme's free-rotor entropy for modes under about 100 cm⁻¹. Small imaginary wavenumbers, which waters' nearly free turns often give, count as real. The terms include the spin's multiplicity and the symmetry number, which for a complex and its clusters is that of its donors on the nearest ideal polyhedron, halved if it's chiral and its ligand isn't. A linear complex has the whole molecule's, if that is larger. Other forms, conformers and orbital degeneracy aren't counted. Solutes are at 1 mol/L, and water is the pure liquid.", "stand_ins": "So it searched again, with a closed-shell element standing in for the centre, for the forms and outer waters of [MoO₃F₂(H₂O)]²⁻, and for the forms and outer waters of [MoO₂F₃(OH)]²⁻. DFT relaxed both results with the real element, and the second was taken if it was clearly lower or a new form.", "energies": "Final energies are single points by PySCF, in the def2-TZVPD basis with density fitting, in SMD's continuum of water at 25 °C, with SMD18's radii for Br and I and at least 2 Å for each metal. Elements past Kr have def2's scalar-relativistic core potentials, and there is no other relativity, no spin–orbit coupling and no counterpoise correction. The second continuum is C-PCM, with 1.2 times the van der Waals radii (1.32 Å for H, and at least 2.4 Å for metals) and no surface tensions. The values in a vacuum are on the same structures. There most ions with two or more negative charges don't bind their last electrons, which only the basis holds in. CCSD(T) is a composite estimate of its basis limit in a vacuum, with ωB97M-V's solvation energy added: Hartree–Fock in quadruple zeta, MP2's correlation extrapolated from triple and quadruple zeta (both by PySCF), and Psi4's DLPNO-CCSD(T) less its local MP2 in triple zeta, with its normal cut-offs, but for a tight one on pairs and looser ones on triples. The bases are jun-cc-pV(n+d)Z for H, B to F and Al to Cl, cc-pwCVnZ for the d block, and aug-cc-pwCVnZ less its highest diffuse shell for the heavier p block, with core potentials from Cu on. The d block's outer cores and the heavier p block's d shells are correlated, and other cores are frozen. On 14 small reactions of ours, the local approximation was 0.014 eV (0.6% of their mean size) from canonical CCSD(T) on average, and at most 0.04 eV (3%), and bound every complex a little too weakly. The local approximation can err more for a metal's oxo ions than for other species. On seven such reactions it was within 0.04 eV of canonical CCSD(T) for four, and off by 1.0, 2.2 and 2.3 powers of ten for the rest, the last being for HMnO₄'s pKa with no outer waters, which it puts at −2.0 against the canonical −4.3 (about 50% off).", "water": "With outer waters, a water molecule's chemical potential is the step from (H₂O)₁₂ to (H₂O)₁₃, by the means of about 16 searches of each. Without them, it's that of one molecule in the continuum, at 55.34 mol/L.", "properties": "Charges, spins and Wiberg's bond orders are of ωB97M-V's orbitals in SMD, in intrinsic atomic orbitals that are built on the free atoms' Hartree–Fock orbitals. The frontier levels are that calculation's too, where the lowest empty one is often a diffuse state, and the dipole is about the centre of mass.", "tests": "Of 464 species that were searched again with twice the starts, 13 came out over 14 kJ/mol lower with outer waters, which is 2.5 powers of ten in a constant, and 13 as much higher. The largest fall was 25 kJ/mol. Of 925 searches of outer waters on ions that had several, 1 ended over 25 kJ/mol above their middle one, or the lower of two. Such a stray is left out, but wouldn't be noticed in a complex with a ligand, which nearly always has only one. In 189 reactions with no outer waters, ωB97M-V/def2-QZVPPD was 2.9 kJ/mol from the main method on average (4.2% of their free energies' mean size). In 189 reactions with no outer waters, ωB97M-V by Psi4 was 0.9 kJ/mol from the main method on average (1.3% of their free energies' mean size).", "runs": "The runs below include those on rival forms, whose warnings needn't apply to the forms that are used."}, "results": [{"model": "with 12 outer waters", "equation": "[MoO₃F₂(H₂O)]²⁻ + HF ⇌ [MoO₂F₃(OH)]²⁻ + H₂O", "known_error": "We found too few measured constants of this sort to check it. As a rough guide, this is the check of our binding constants. Against 553 binding constants that were measured, or follow from measured constants, ωB97M-V's values with 12 outer waters were 2.5 powers of ten off on average (50% of their mean size), with a mean error of +1.8.", "scatter": "Independent searches of one solute's outer waters scatter by about 6 kJ/mol, which here is a standard deviation of about 1.5 in the value.", "log₁₀ K of exchange": {"ωB97M-V": 1.5, "PBE0-D3(BJ)": -0.1, "r²SCAN-D4": -0.5, "CCSD(T)": 0.3}, "agreement": "The 4 methods differ in sign, and span 2.0, or 133% of ωB97M-V's value. They share the structures and the model of the water, whose errors aren't in that spread."}, {"model": "with no outer waters", "equation": "[MoO₃F₂(H₂O)]²⁻ + HF ⇌ [MoO₂F₃(OH)]²⁻ + H₂O", "known_error": "We found too few measured constants of this sort to check it. As a rough guide, this is the check of our binding constants. Against 553 binding constants that were measured, or follow from measured constants, ωB97M-V's values with no outer waters were 9.3 powers of ten off on average (185% of their mean size), with a mean error of +9.3.", "log₁₀ K of exchange": {"ωB97M-V": 7.7, "PBE0-D3(BJ)": 6.8, "r²SCAN-D4": 7.5, "LC-ωPBE-D3(BJ)": 8.3, "CCSD(T)": 6.5}, "agreement": "The 5 methods agree in sign, and span 1.8, or 23% of ωB97M-V's value. They share the structures and the model of the water, whose errors aren't in that spread.", "in_another_continuum": {"ωB97M-V in C-PCM": 10.3}}], "free_energy's_parts_kJ_per_mol": {"ωB97M-V energy in a vacuum": -102.5, "ωB97M-V SMD solvation": 47.9, "B3LYP-D4 nuclear motion, with spin and symmetry": 10.7, "total with no outer waters": -43.9, "ωB97M-V change to the model with outer waters": 35.6, "total with 12 outer waters": -8.3}, "species": [{"species": "[MoO₃F₂(H₂O)]²⁻", "spin": "singlet", "coordination_number": 6, "shape": "distorted octahedral", "opposite_each_other": ["F and O", "F and O", "H₂O and O"], "bonds_to_the_centre": [{"donor": "F", "B3LYP-D4_lengths_Å": [2.066, 2.068], "ωB97M-V_bond_orders": [0.36, 0.36]}, {"donor": "O", "B3LYP-D4_lengths_Å": [1.743, 1.756, 1.756], "ωB97M-V_bond_orders": [1.5, 1.45, 1.45]}, {"donor": "H₂O", "B3LYP-D4_lengths_Å": [2.53], "ωB97M-V_bond_orders": [0.12]}], "ωB97M-V_charges_e": {"Mo": 1.87, "F, on average": -0.72, "O, on average": -0.83, "H₂O": 0.07}, "most_positive_proton": {"on": "O", "ωB97M-V_charge_e": 0.418, "B3LYP-D4_bond_length_Å": 0.971}, "ωB97M-V_levels_eV": {"highest filled": -9.581, "lowest empty": 0.965}, "ωB97M-V_dipole_D": 6.0, "ωB97M-V_SMD_solvation_energy_kJ_per_mol": -938.0, "CCSD_T1_diagnostic": 0.0241, "B3LYP-D4_zero_point_energy_kJ_per_mol": 94.9, "symmetry_number": 1, "searched": {"relaxations by the learned potential": 528, "constitutions ranked by DFT": 18, "forms that DFT began to relax": 12}, "other_forms": [{"form": "[MoO₃F₂]²⁻", "spin": "singlet", "shape": "trigonal bipyramidal", "donors": {"F": 2, "O": 3}, "free_energy_above_it_with_no_outer_waters_kJ_per_mol": {"ωB97M-V": -13.1, "PBE0-D3(BJ)": -16.6, "r²SCAN-D4": -7.5, "LC-ωPBE-D3(BJ)": -16.7}}, {"form": "[MoO₂F₂(OH)₂]²⁻", "spin": "singlet", "shape": "octahedral", "donors": {"F": 2, "O": 2, "OH": 2}, "free_energy_above_it_with_no_outer_waters_kJ_per_mol": {"ωB97M-V": 5.8, "PBE0-D3(BJ)": 8.7, "r²SCAN-D4": 7.4, "LC-ωPBE-D3(BJ)": 4.9}}], "forms_compared_with_outer_waters": {"about": "Each is from its own search, and as DFT left it. Their free energies are by ωB97M-V and the learned potential's vibrations, and are unsure by about 10 kJ/mol. ", "forms": [{"form": "[MoO₃F₂(H₂O)]²⁻", "spin": "singlet", "shape": "octahedral", "donors": {"F": 2, "O": 3, "H₂O": 1}, "free_energy_kJ_per_mol": 0}, {"form": "[MoO₃F₂]²⁻", "spin": "singlet", "shape": "trigonal bipyramidal", "donors": {"F": 2, "O": 3}, "free_energy_kJ_per_mol": 19}]}, "its_clusters_with_outer_waters": [{"hydrogen_bonds_given_to_the_outer_waters": 2, "hydrogen_bonds_taken_from_them": 9, "ωB97M-V_charge_on_them_e": -0.43, "B3LYP-D4_bonds_to_the_centre_Å": {"F": [2.097, 2.108], "O": [1.735, 1.755, 1.758], "H₂O": [2.336]}, "ωB97M-V_chemical_potential_less_that_with_no_outer_waters_kJ_per_mol": -36.9}]}, {"species": "HF", "spin": "singlet", "most_positive_proton": {"on": "F", "ωB97M-V_charge_e": 0.511, "B3LYP-D4_bond_length_Å": 0.936}, "ωB97M-V_most_negative_donor's_charge_e": -0.51, "ωB97M-V_levels_eV": {"highest filled": -14.327, "lowest empty": 2.126}, "ωB97M-V_dipole_D": 2.17, "ωB97M-V_SMD_solvation_energy_kJ_per_mol": -17.9, "CCSD_T1_diagnostic": 0.01, "B3LYP-D4_zero_point_energy_kJ_per_mol": 23.4, "symmetry_number": 1, "searched": {"relaxations by the learned potential": 88, "constitutions ranked by DFT": 1, "forms that DFT began to relax": 1}, "its_clusters_with_outer_waters": [{"hydrogen_bonds_given_to_the_outer_waters": 1, "hydrogen_bonds_taken_from_them": 2, "ωB97M-V_charge_on_them_e": 0.17, "ωB97M-V_chemical_potential_less_that_with_no_outer_waters_kJ_per_mol": -12.1}, {"hydrogen_bonds_given_to_the_outer_waters": 1, "hydrogen_bonds_taken_from_them": 1, "ωB97M-V_charge_on_them_e": 0.16, "ωB97M-V_chemical_potential_less_that_with_no_outer_waters_kJ_per_mol": -9.1}, {"hydrogen_bonds_given_to_the_outer_waters": 1, "hydrogen_bonds_taken_from_them": 2, "ωB97M-V_charge_on_them_e": 0.17, "ωB97M-V_chemical_potential_less_that_with_no_outer_waters_kJ_per_mol": -8.6}]}, {"species": "[MoO₂F₃(OH)]²⁻", "spin": "singlet", "coordination_number": 6, "shape": "distorted octahedral", "opposite_each_other": ["F and O", "F and O", "F and OH"], "bonds_to_the_centre": [{"donor": "F", "B3LYP-D4_lengths_Å": [1.977, 2.074, 2.075], "ωB97M-V_bond_orders": [0.48, 0.35, 0.35]}, {"donor": "O", "B3LYP-D4_lengths_Å": [1.722, 1.727], "ωB97M-V_bond_orders": [1.68, 1.63]}, {"donor": "OH", "B3LYP-D4_lengths_Å": [1.963], "ωB97M-V_bond_orders": [0.68]}], "ωB97M-V_charges_e": {"Mo": 1.98, "F, on average": -0.7, "O, on average": -0.69, "OH": -0.49}, "most_positive_proton": {"on": "O", "ωB97M-V_charge_e": 0.391, "B3LYP-D4_bond_length_Å": 0.97}, "ωB97M-V_levels_eV": {"highest filled": -10.272, "lowest empty": 0.386}, "ωB97M-V_dipole_D": 2.6, "ωB97M-V_SMD_solvation_energy_kJ_per_mol": -877.3, "CCSD_T1_diagnostic": 0.024, "B3LYP-D4_zero_point_energy_kJ_per_mol": 63.7, "symmetry_number": 1, "searched": {"relaxations by the learned potential": 704, "constitutions ranked by DFT": 18, "forms that DFT began to relax": 18}, "B3LYP-D4_harmonic_wavenumbers_cm⁻¹": "135 154 176 239 248 265 278 296 344 368 376 394 485 557 755 862 936 3782", "B3LYP-D4_atoms_Å": "Mo 0.000 0.000 0.000; F 0.048 -0.685 1.853; F -1.915 0.632 0.488; F -1.068 -1.764 -0.223; O 1.408 -0.793 -0.593; O -0.617 0.474 -1.802; O 0.618 1.530 0.509; H -1.460 0.954 -1.772", "its_clusters_with_outer_waters": [{"hydrogen_bonds_given_to_the_outer_waters": 1, "hydrogen_bonds_taken_from_them": 8, "ωB97M-V_charge_on_them_e": -0.41, "B3LYP-D4_bonds_to_the_centre_Å": {"F": [1.945, 2.114, 2.141], "O": [1.702, 1.728], "OH": [1.953]}, "ωB97M-V_chemical_potential_less_that_with_no_outer_waters_kJ_per_mol": -20.3}], "the_first_cluster's_B3LYP-D4_atoms_Å": "Mo 0.000 0.000 0.000; F 1.323 -0.343 1.384; F -1.304 -0.316 1.669; F -0.092 -2.110 0.091; O 1.021 -0.143 -1.354; O -1.671 -0.137 -1.000; O -0.025 1.703 0.289; H -2.498 0.011 -0.493; O 0.424 -1.449 -4.261; H 0.177 -1.850 -5.107; H 0.198 -2.131 -3.584; O -2.896 -2.266 -2.373; H -2.465 -1.463 -2.009; H -3.390 -2.615 -1.593; O 0.458 2.842 2.809; H 0.063 2.117 3.348; H 0.273 2.561 1.888; O -0.366 -3.301 -2.313; H -0.131 -2.868 -1.460; H -1.318 -3.050 -2.417; O -1.178 0.766 -3.589; H -0.595 0.027 -3.880; H -1.476 0.481 -2.697; O -4.097 -2.995 0.032; H -4.103 -2.077 0.378; H -3.285 -3.399 0.426; O 3.192 2.625 3.038; H 3.479 3.398 3.546; H 2.209 2.720 2.973; O -1.724 -4.032 0.998; H -1.131 -3.284 0.751; H -1.493 -4.728 0.343; O -3.787 -0.313 0.850; H -4.368 0.351 1.249; H -2.949 -0.299 1.372; O 0.101 2.971 -2.375; H 0.110 2.663 -1.450; H -0.291 2.215 -2.868; O -0.666 0.631 4.061; H -0.942 0.231 3.200; H -1.492 0.812 4.532; O -0.903 -5.745 -1.094; H -0.677 -4.943 -1.626; H -1.641 -6.157 -1.568"}], "run_times": ["a search by a learned potential (OrbMol-v2, with a cheap continuum), with single points by B3LYP-D4 in C-PCM water in PySCF, 4 runs (2 to 12 atoms): 18 to 82 s each on 8 vCPUs (AMD EPYC, Intel Xeon).", "relaxation of the likeliest forms by B3LYP-D4 in C-PCM water, in PySCF, 6 runs (2 to 9 atoms): 16 to 240 s each on 4 vCPUs (AMD EPYC, Intel Xeon).", "a search by a learned potential (OrbMol-v2, with a cheap continuum), with single points and forces by B3LYP-D4 in C-PCM water in PySCF, 2 runs (11 to 12 atoms): 150 to 204 s each on 8 vCPUs (AMD EPYC, Intel Xeon).", "relaxation of the likeliest forms by B3LYP-D4 in C-PCM water, in PySCF, 2 runs (11 to 12 atoms): 122 to 223 s each on 8 vCPUs (AMD EPYC).", "a search by a learned potential (OrbMol-v2, with a cheap continuum and a closed-shell stand-in for the centre), with single points by B3LYP-D4 in C-PCM water in PySCF, 2 runs (11 to 12 atoms): 64 to 81 s each on 8 vCPUs (AMD EPYC).", "a search by a learned potential (OrbMol-v2, with a cheap continuum and a closed-shell stand-in for the centre), with single points and forces by B3LYP-D4 in C-PCM water in PySCF, 2 runs (11 to 12 atoms): 187 to 262 s each on 8 vCPUs (AMD EPYC).", "vibrations by B3LYP-D4 in C-PCM water, in PySCF, 6 runs (2 to 9 atoms): 5 to 220 s each on 4 vCPUs (AMD EPYC).", "def2-TZVPD single points in PySCF, in four functionals in SMD water, and in ωB97M-V also in C-PCM and a vacuum, 9 runs (2 to 9 atoms): 9 to 300 s each on 4 vCPUs (AMD EPYC, Intel Xeon).", "a search for forms with more bound waters by a learned potential (OrbMol-v2, with a cheap continuum), with single points by B3LYP-D4 in C-PCM water in PySCF, 2 runs (11 to 12 atoms): 33 to 42 s each on 8 vCPUs (AMD EPYC).", "a search of outer waters by a learned potential (OrbMol-v2, with a cheap continuum), 6 runs (38 to 45 atoms): 374 to 800 s each on 32 vCPUs (AMD EPYC, Intel Xeon).", "relaxation with outer waters by B3LYP-D4 in C-PCM water, in PySCF, 9 runs (38 to 45 atoms): 313 to 2,108 s each on 16 vCPUs (AMD EPYC, Intel Xeon).", "a search of outer waters by a learned potential (OrbMol-v2, with a cheap continuum), with a closed-shell stand-in for the centre, 3 runs (42 to 45 atoms): 460 to 618 s each on 32 vCPUs (Intel Xeon).", "def2-TZVPD single points in PySCF, in three functionals in SMD water, 3 runs (42 to 45 atoms): 806 to 1,249 s each on 16 vCPUs (AMD EPYC, Intel Xeon).", "vibrations with outer waters by B3LYP-D4 in C-PCM water, in PySCF, 6 runs (38 to 45 atoms): 856 to 2,536 s each on 32 vCPUs (AMD EPYC, Intel Xeon).", "def2-TZVPD single points in PySCF, in three functionals in SMD water, 3 runs (38 atoms): 551 to 857 s each on 8 vCPUs (AMD EPYC, Intel Xeon)."]}